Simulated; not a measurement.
{"formula": "Ba2SrWO6", "space_group": "C2/m", "property": "point defect", "of": {"defect": "K on Ba's site"}, "method": {"name": "DD-RSH-CAM supercell at one k-point, with the atoms held where r²SCAN left them after a search in PBEsol, and corrected for its size", "program": "VASP 6.6.1, with our DFT code for the band gap and the permittivities, and pydefect 0.10.1 for the correction", "known_error": "Four deep acceptors' levels were 0.4 to 1.2 eV deeper than measured."}, "notes": ["Charges from +1 to −1 were calculated, in a supercell of 60 atoms whose images lie 10.4 Å apart. There, at one mean-value k-point, away from Γ, VASP relaxed nine defect structures with PBEsol, and then, with r²SCAN, the best at each charge that the defect held. A relaxation stops, often at its first step in the second functional, once it is predicted to gain under 4 meV more in the first or 8 meV in the second, and that gain is counted. One that runs out of steps may have up to 50 meV left. The size correction (after Kumagai and Oba) uses a static permittivity of 19 to 31 by axis.", "This K has no valence electron left to give once the defect's charge is −1, so at +1 the further holes are on the host's atoms. Only the nearest neighbours are listed, so longer bonds may be left out.", "The remaining notes are on the crystal's structure and ground state.", "In a wide-gap oxide of Ti, V, Nb, Ta, Mo or W, the gap in r²SCAN is typically 0 to 15% below the measured edge of absorption, by our tests."], "caution": "Some of these results are doubtful; see the notes after them.", "values": {"host_band_gap_eV": 5.61, "stable_charges": [1, -1], "further_charges_may_be_stable": true, "transition_levels": [{"charges": "+1/-1", "above_valence_band_eV": 1.95, "below_conduction_band_eV": 3.66}]}, "structure": {"cell": {"a": 10.444, "b": 6.036, "c": 6.138, "beta": 125.03}, "sites": [["Ba", "4i", 0.2477, 0, 0.7409], ["Sr", "2a", 0, 0, 0], ["W", "2d", 0, 0.5, 0.5], ["O", "4i", 0.2815, 0, 0.2089], ["O", "8j", 0.0404, 0.2749, 0.3233]], "relaxed_in": "r²SCAN", "starting_structure": "a calculated one from the Materials Project"}, "ground_state": {"method": "r²SCAN", "program": "our DFT code", "energy_above_hull_meV_per_atom": 0, "magnetic_order": "none"}, "notes_on_the_results": {"notes": ["VASP then ran DD-RSH-CAM on four of the defect's structures and on the perfect cell, with the atoms held. Those are the states that were stable in r²SCAN or might become so, and the hybrid hasn't tested any other charge. The valence-band top is the perfect cell's highest level, moved by r²SCAN's step from its k-point to the true top, and the gap of 5.6 eV is DD-RSH-CAM's by our DFT code. These values leave out spin–orbit coupling, which narrows the ground state's gap by 0.02 eV. DD-RSH-CAM's share of exact exchange falls from 100% at short range to 24% at long range, which is the inverse of the crystal's electronic permittivity, and is half way between at 0.3 Å. Where a band edge is made of d levels whose shell isn't full, DD-RSH-CAM's gap can be far too wide: by 1 to 3 eV in the monoxides from MnO to NiO (Liu et al., 2020, J. Phys.: Condens. Matter 32, 015502). In our tests it is 0.7 eV too wide in TiO₂, whose shell is empty, and in LiCoO₂, whose cobalt has no moment, it is 6.5 eV where HSE06 gives 4.2.", "As the Fermi level rises through the gap, the defect's charge goes from +1 to −1. (+1/−1) lies 1.95 eV above the valence-band top and 3.66 eV below the conduction-band bottom. It takes more than one electron at once, but there the charge 0 lies 0.07 eV higher, so near that a negative U isn't shown.", "Counting from the valence-band top, the study from r²SCAN's energies, in HSE06's gap of 4.3 eV, has (+1/0) unsettled at 0.75 eV; (0/−1) at 1.09 eV. That puts (0/−1) 3.21 eV below HSE06's conduction-band bottom. That study's energy at a charge of 0 isn't plain r²SCAN's, whose self-interaction tends to spread a carrier. The trapped hole's energy is taken from its orbital, as calculated in the same structure without that carrier.", "At a charge of −1, it has 9 O at 2.78 to 3.29 Å, where Ba had 9 O at 2.69 to 3.26 Å. At a charge of +1, it has 10 O at 2.65 to 3.36 Å, where Ba had 9 O at 2.69 to 3.26 Å (of which 1 O is now 3.28 Å away), and lies 0.3 Å off the site, and one O atom has moved 0.9 Å towards the defect's site, and two O have formed a bond of 1.50 Å.", "At a charge of +1, DD-RSH-CAM leaves a force of 1.0 eV/Å, net of any in the perfect cell, on an atom, so that state might gain up to some tenths of an eV by relaxing. With self-interaction taken out, the study in r²SCAN traps a hole 1.09 eV from the valence-band top, at a charge of 0. Methods can differ by half an eV or more on such a carrier, even on one structure."]}, "run_times": {"this_property": ["Our DFT code, r²SCAN DFPT permittivity and Born charges with their ground state (10 atoms, 4×4×4 k-mesh, further k-points of its own for the field's response): 11 s on 16 vCPUs (AMD EPYC).", "Our DFT code, RPA@r²SCAN dielectric matrix at one q-point with its ground state (10 atoms, 4 k-points, 661 empty bands, 150 eV screening cutoff): 12 s on 16 vCPUs (AMD EPYC).", "Our DFT code, DD-RSH-CAM single point (10 atoms, 3×3×3 k-mesh): 19 s on 16 vCPUs (Intel Xeon 6975P-C).", "Our DFT code, DD-RSH-CAM's screened stand-in single point with band energies (10 atoms, 3×3×3 k-mesh, bands at 5 k-points): 45 s on 16 vCPUs (AMD EPYC).", "Our DFT code, r²SCAN single point (10 atoms, 4×4×4 k-mesh): 9 s on 4 vCPUs (AMD EPYC).", "Our DFT code, HSE06 single point with band energies (10 atoms, 3×3×3 k-mesh, bands at 5 k-points): 32 s on 16 vCPUs (AMD EPYC).", "Our DFT code, r²SCAN single point with band energies (10 atoms, 5×5×5 k-mesh, bands at 4 k-points): 13 s on 4 vCPUs (AMD EPYC).", "Our DFT code, r²SCAN DFPT Γ-point phonons, permittivity and Born charges with their ground state (10 atoms, 4×4×4 k-mesh, further k-points of its own for the field's response): 24 s on 16 vCPUs (AMD EPYC).", "pydefect, finite-size charge corrections, 21 runs: 2 s each on 4 vCPUs, summing to 42 s.", "Its runs, timed or not, include those on the perfect crystal, and the semilocal search for the defect's structures."]}}